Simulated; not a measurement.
{"series": "AlN with 8 Ca on cation sites and 8 X on cation sites, in a cell of 48 formula units, as a film at +2% strain", "what_changes": "the element X", "about": "These values are gathered from the members' own records, and the series may have further members that aren't given here. A pair of members is compared in the methods that have both. The methods disagree on it if two put it in opposite orders, each by more than any stated margin, and it's otherwise too close to tell if one is within that margin. Signs are counted likewise. A percentage is null where the mean size is within the margin. Agreement between methods doesn't show that they're right.", "quantities": [{"quantity": "the wurtzite phase's gap, in eV", "methods_and_checks": ["DFT, from structures that the learned potential PET-MAD proposed. Each semilocal functional has its own relaxations, and any other method is a single point on those of r²SCAN+rVV10. A film is a bulk cell, strained from its own composition's stress-free wurtzite phase. The gap counts a defect's level. The nearest checks against measurements follow. The HSE06 gap, against AlScN, AlBN, AlYN and ZnMgO films: 12% off on 13 values (mark 10%); the changes are 39% off; 7 of 8 go the right way. This missed our marks."], "members": [{"member": "Ti", "r²SCAN+rVV10": 1.61, "r²SCAN": 1.62, "PBEsol": 1.37, "LDA": 1.34, "HSE06": 2.5}, {"member": "Zr", "r²SCAN+rVV10": 1.82, "r²SCAN": 1.85, "PBEsol": 1.48, "LDA": 1.42, "HSE06": 2.59}, {"member": "Hf", "r²SCAN+rVV10": 2.08, "r²SCAN": 2.12, "PBEsol": 1.71, "LDA": 1.64, "HSE06": 2.87}, {"member": "Si", "r²SCAN+rVV10": 2.74, "r²SCAN": 2.74, "PBEsol": 2.2, "LDA": 2.4, "HSE06": 3.5}], "agreement": {"margin": 0.03, "all methods": {"on_each_member's_sign": {"agree": 4, "disagree": 0}, "on_each_pair's_order": {"agree": 6, "disagree": 0}}, "r²SCAN against r²SCAN+rVV10": {"on_each_member's_sign": {"agree": 4, "disagree": 0}, "on_each_pair's_order": {"agree": 6, "disagree": 0}, "mean_difference": 0.02, "mean_absolute_difference_as_percent_of_the_mean_size": 1.0, "mean_absolute_difference_in_changes_between_members_as_percent_of_their_mean_size": 3.8}, "PBEsol against r²SCAN+rVV10": {"on_each_member's_sign": {"agree": 4, "disagree": 0}, "on_each_pair's_order": {"agree": 6, "disagree": 0}, "mean_difference": -0.373, "mean_absolute_difference_as_percent_of_the_mean_size": 18.1, "mean_absolute_difference_in_changes_between_members_as_percent_of_their_mean_size": 25.5}, "LDA against r²SCAN+rVV10": {"on_each_member's_sign": {"agree": 4, "disagree": 0}, "on_each_pair's_order": {"agree": 6, "disagree": 0}, "mean_difference": -0.363, "mean_absolute_difference_as_percent_of_the_mean_size": 17.6, "mean_absolute_difference_in_changes_between_members_as_percent_of_their_mean_size": 15.6}, "HSE06 against r²SCAN+rVV10": {"on_each_member's_sign": {"agree": 4, "disagree": 0}, "on_each_pair's_order": {"agree": 6, "disagree": 0}, "mean_difference": 0.802, "mean_absolute_difference_as_percent_of_the_mean_size": 38.9, "mean_absolute_difference_in_changes_between_members_as_percent_of_their_mean_size": 11.2}}}, {"quantity": "the barrier to uniform reversal by the layered hexagonal structure, in meV per formula unit", "methods_and_checks": ["DFT, from structures that the learned potential PET-MAD proposed. Each semilocal functional has its own relaxations, and any other method is a single point on those of r²SCAN+rVV10. A film is a bulk cell, strained from its own composition's stress-free wurtzite phase. A barrier is its top over the starting state, so it leaves out the larger climb from any lower structure on the way. Barriers have no measured values. The nearest checks against measurements follow, for r²SCAN+rVV10. The steepest slope of a uniform reversal's energy against its polarisation, in stress-free cells, against alloy films' coercive fields: 4.0 times as large on 9 values (mark 50%). This missed our marks. In clamped AlScN it's 6 times. Films switch by nuclei and moving walls. That slope's relative changes, against those of coercive fields: the changes are 39% off; 12 of 14 go the right way. This met our marks."], "members": [{"member": "Ti", "r²SCAN+rVV10": 213.5, "r²SCAN": 224.0, "PBEsol": 173.1, "LDA": 165.3, "HSE06": 217.4}, {"member": "Zr", "r²SCAN+rVV10": 198.6, "r²SCAN": 208.0, "PBEsol": 159.6, "LDA": 154.5, "HSE06": 198.0}, {"member": "Hf", "r²SCAN+rVV10": 199.0, "r²SCAN": 209.0, "PBEsol": 162.5, "LDA": 157.0, "HSE06": 204.2}, {"member": "Si", "r²SCAN+rVV10": 367.8, "r²SCAN": 373.9, "PBEsol": 319.1, "LDA": 319.6, "HSE06": 368.8}], "agreement": {"margin": 2.0, "all methods": {"on_each_member's_sign": {"agree": 4, "disagree": 0}, "on_each_pair's_order": {"agree": 5, "disagree": 0, "too_close_to_tell": 1}}, "r²SCAN against r²SCAN+rVV10": {"on_each_member's_sign": {"agree": 4, "disagree": 0}, "on_each_pair's_order": {"agree": 5, "disagree": 0, "too_close_to_tell": 1}, "mean_difference": 9.0, "mean_absolute_difference_as_percent_of_the_mean_size": 3.7, "mean_absolute_difference_in_changes_between_members_as_percent_of_their_mean_size": 2.6}, "PBEsol against r²SCAN+rVV10": {"on_each_member's_sign": {"agree": 4, "disagree": 0}, "on_each_pair's_order": {"agree": 5, "disagree": 0, "too_close_to_tell": 1}, "mean_difference": -41.1, "mean_absolute_difference_as_percent_of_the_mean_size": 16.8, "mean_absolute_difference_in_changes_between_members_as_percent_of_their_mean_size": 7.3}, "LDA against r²SCAN+rVV10": {"on_each_member's_sign": {"agree": 4, "disagree": 0}, "on_each_pair's_order": {"agree": 5, "disagree": 0, "too_close_to_tell": 1}, "mean_difference": -45.6, "mean_absolute_difference_as_percent_of_the_mean_size": 18.6, "mean_absolute_difference_in_changes_between_members_as_percent_of_their_mean_size": 4.3}, "HSE06 against r²SCAN+rVV10": {"on_each_member's_sign": {"agree": 4, "disagree": 0}, "on_each_pair's_order": {"agree": 5, "disagree": 0, "too_close_to_tell": 1}, "mean_difference": 2.38, "mean_absolute_difference_as_percent_of_the_mean_size": 1.1, "mean_absolute_difference_in_changes_between_members_as_percent_of_their_mean_size": 3.9}}}, {"quantity": "the barrier on the lowest free path found, in meV per formula unit", "methods_and_checks": ["DFT, from structures that the learned potential PET-MAD proposed. Each semilocal functional has its own relaxations, and any other method is a single point on those of r²SCAN+rVV10. A film is a bulk cell, strained from its own composition's stress-free wurtzite phase. A barrier is its top over the starting state, so it leaves out the larger climb from any lower structure on the way. On a free path the rows of atoms needn't reverse in step, so its barrier depends on the cell's size. The main method is r²SCAN+rVV10. The other methods have only the saddle that is highest in the main one. Barriers have no measured values. The nearest checks against measurements follow, for r²SCAN+rVV10. The steepest slope of a uniform reversal's energy against its polarisation, in stress-free cells, against alloy films' coercive fields: 4.0 times as large on 9 values (mark 50%). This missed our marks. In clamped AlScN it's 6 times. Films switch by nuclei and moving walls. That slope's relative changes, against those of coercive fields: the changes are 39% off; 12 of 14 go the right way. This met our marks."], "members": [{"member": "Ti", "r²SCAN+rVV10": 43.5, "r²SCAN": 42.0, "PBEsol": 40.6, "LDA": 41.4, "HSE06": 40.7}, {"member": "Zr", "r²SCAN+rVV10": 38.2, "r²SCAN": 37.6, "PBEsol": 35.2, "LDA": 34.7, "HSE06": 37.3}, {"member": "Hf", "r²SCAN+rVV10": 41.1, "r²SCAN": 40.5, "PBEsol": 37.9, "LDA": 37.9, "HSE06": 39.6}, {"member": "Si", "r²SCAN+rVV10": 65.6, "r²SCAN": 65.7, "PBEsol": 61.2, "LDA": 61.4, "HSE06": 66.5}], "agreement": {"margin": 2.0, "all methods": {"on_each_member's_sign": {"agree": 4, "disagree": 0}, "on_each_pair's_order": {"agree": 5, "disagree": 0, "too_close_to_tell": 1}}, "r²SCAN against r²SCAN+rVV10": {"on_each_member's_sign": {"agree": 4, "disagree": 0}, "on_each_pair's_order": {"agree": 5, "disagree": 0, "too_close_to_tell": 1}, "mean_difference": -0.65, "mean_absolute_difference_as_percent_of_the_mean_size": 1.5, "mean_absolute_difference_in_changes_between_members_as_percent_of_their_mean_size": 5.7}, "PBEsol against r²SCAN+rVV10": {"on_each_member's_sign": {"agree": 4, "disagree": 0}, "on_each_pair's_order": {"agree": 6, "disagree": 0}, "mean_difference": -3.37, "mean_absolute_difference_as_percent_of_the_mean_size": 7.2, "mean_absolute_difference_in_changes_between_members_as_percent_of_their_mean_size": 5.6}, "LDA against r²SCAN+rVV10": {"on_each_member's_sign": {"agree": 4, "disagree": 0}, "on_each_pair's_order": {"agree": 6, "disagree": 0}, "mean_difference": -3.25, "mean_absolute_difference_as_percent_of_the_mean_size": 6.9, "mean_absolute_difference_in_changes_between_members_as_percent_of_their_mean_size": 7.8}, "HSE06 against r²SCAN+rVV10": {"on_each_member's_sign": {"agree": 4, "disagree": 0}, "on_each_pair's_order": {"agree": 5, "disagree": 0, "too_close_to_tell": 1}, "mean_difference": -1.07, "mean_absolute_difference_as_percent_of_the_mean_size": 3.2, "mean_absolute_difference_in_changes_between_members_as_percent_of_their_mean_size": 13.8}}}, {"quantity": "the polarisation that reverses by the layered hexagonal structure, in μC/cm²", "methods_and_checks": ["DFT, from structures that the learned potential PET-MAD proposed. Each semilocal functional has its own relaxations, and any other method is a single point on those of r²SCAN+rVV10. A film is a bulk cell, strained from its own composition's stress-free wurtzite phase. The nearest checks against measurements follow, for r²SCAN+rVV10. The polarisation, against the remanent one of AlScN, AlBN, AlYN, AlGdN, GaScN and ZnMgO films: 7% off on 15 values (mark 10%); the changes are 37% off; 6 of 6 go the right way. This met our marks."], "members": [{"member": "Ti", "r²SCAN+rVV10": 108.5, "r²SCAN": 108.9, "PBEsol": 106.6, "LDA": 107.1}, {"member": "Zr", "r²SCAN+rVV10": 99.6, "r²SCAN": 100.1, "PBEsol": 97.5, "LDA": 97.7}, {"member": "Hf", "r²SCAN+rVV10": 100.7, "r²SCAN": 101.2, "PBEsol": 99.0, "LDA": 99.4}, {"member": "Si", "r²SCAN+rVV10": 118.9, "r²SCAN": 118.7, "PBEsol": 117.5, "LDA": 119.1}], "agreement": {"margin": 0.3, "all methods": {"on_each_member's_sign": {"agree": 4, "disagree": 0}, "on_each_pair's_order": {"agree": 6, "disagree": 0}}, "r²SCAN against r²SCAN+rVV10": {"on_each_member's_sign": {"agree": 4, "disagree": 0}, "on_each_pair's_order": {"agree": 6, "disagree": 0}, "mean_difference": 0.3, "mean_absolute_difference_as_percent_of_the_mean_size": 0.4, "mean_absolute_difference_in_changes_between_members_as_percent_of_their_mean_size": 3.3}, "PBEsol against r²SCAN+rVV10": {"on_each_member's_sign": {"agree": 4, "disagree": 0}, "on_each_pair's_order": {"agree": 6, "disagree": 0}, "mean_difference": -1.78, "mean_absolute_difference_as_percent_of_the_mean_size": 1.7, "mean_absolute_difference_in_changes_between_members_as_percent_of_their_mean_size": 3.5}, "LDA against r²SCAN+rVV10": {"on_each_member's_sign": {"agree": 4, "disagree": 0}, "on_each_pair's_order": {"agree": 6, "disagree": 0}, "mean_difference": -1.1, "mean_absolute_difference_as_percent_of_the_mean_size": 1.1, "mean_absolute_difference_in_changes_between_members_as_percent_of_their_mean_size": 9.7}}}]}